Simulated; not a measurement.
{"formula": "Ba3HoRu2O9", "space_group": "P6_3/mmc", "property": "orbital make-up of the electronic states", "method": {"name": "r²SCAN, with Löwdin's projections of the states", "program": "our DFT code", "known_error": "In our tests on 61 crystals, our DFT code and VASP agreed within 0.05 eV on a centre and 1 point on a share nine times in ten, but another choice of orbitals often changes a share by 10 to 60% of itself, and typically moves a centre by 0.1 eV, or by 0.3 for an early metal's d and 0.7 for a metal's p."}, "notes": ["Our DFT code projects the states on free atoms' orbitals, made orthogonal by Löwdin's method, and our own script averages over energy, so counts and shares are approximate.", "A shell's centre is the mean energy of the middle 80% of its filled states, over all its element's atoms, and its marks are the means around their 10% and 90% points. Its count includes its share of the bonds, so a formally empty shell has one too.", "What a shell has below the lowest energy that is counted, as in the 2s bands of N, O and F, is left out, so its count can be short.", "Energies are from the valence-band top, and states are counted down to −12 eV, or −17 for Ba 5p. A shell may have gaps between its marks, so its centre is a mean and needn't be a level. Weight in a distant band can pull a mark far out, and the centre too.", "The shares of the highest filled and the lowest empty state are means over any states that are degenerate with them. Those within 0.3 eV can differ, since a flatter band nearby can outweigh that state.", "The rest of the states lies in shells that aren't named, such as most elements' outer s, or in no orbital, as between the atoms. Most metals' empty p shells aren't projected on, so their neighbours' counts and shares take in part of that weight.", "The empty d shell of Ba is projected on for the shares, and not for the counts.", "The d shells of Ba and Ho are wide enough to take in part of the neighbours' states, so their weight in the filled states can be too high.", "These states are calculated without spin–orbit coupling, which would split Ba 5p.", "The remaining notes are on the crystal's structure and ground state.", "Ho is calculated as trivalent, with its 4f electrons held in the core, so their moment and levels are left out. Its PAW file is pslibrary's, regenerated with an added f projector that was set by agreement with VASP.", "r²SCAN can choose the wrong magnetic order, or give one to a crystal that really has none."], "caution": "The crystal's structure or ground state is in some doubt; see the notes after the results.", "structure": {"cell": {"a": 5.903, "c": 14.422}, "sites": [["Ba", "2b", 0, 0, 0.25], ["Ba", "4f", "1/3", "2/3", 0.0974], ["Ho", "2a", 0, 0, 0], ["Ru", "4f", "1/3", "2/3", 0.6615], ["O", "6h", 0.5111, 0.0222, 0.25], ["O", "12k", 0.1754, 0.3508, 0.5881]], "relaxed_in": "r²SCAN", "starting_structure": "a measured one from the Crystallography Open Database"}, "values": {"filled_shells": {"Ba 5p": {"electrons_per_atom": 5.9, "centre_eV": -12.1, "lower_mark_eV": -12.3, "upper_mark_eV": -11.3}, "Ho 5d": {"electrons_per_atom": 1.4, "centre_eV": -3.85, "lower_mark_eV": -6.0, "upper_mark_eV": -1.7}, "Ru 4d": {"electrons_per_atom": 5.7, "centre_eV": -4.38, "lower_mark_eV": -6.4, "upper_mark_eV": -0.5}, "O 2p": {"electrons_per_atom": 5.0, "centre_eV": -3.39, "lower_mark_eV": -5.8, "upper_mark_eV": -1.6}}, "shares_within_0.3_eV_of_the_valence_band_top_percent": {"Ru 4d": 55, "O 2p": 38, "Ba 5d": 3, "Ho 5d": 1, "the rest": 2}, "shares_within_0.3_eV_of_the_conduction_band_bottom_percent": {"Ru 4d": 67, "O 2p": 26, "Ba 5d": 3, "Ho 5d": 2, "the rest": 2}, "shares_of_the_highest_filled_state_percent": {"O 2p": 48, "Ru 4d": 46, "Ba 5d": 3, "Ho 5d": 1, "the rest": 2}, "shares_of_the_lowest_empty_state_percent": {"Ru 4d": 70, "O 2p": 22, "Ho 5d": 4, "Ba 5d": 2, "the rest": 2}}, "ground_state": {"method": "r²SCAN", "program": "our DFT code", "energy_above_hull_meV_per_atom": 0, "magnetic_order_without_4f_moments": "antiferromagnetic"}, "notes_on_the_results": {"notes": ["The highest energy at which Ba 5p holds most of the states is −11.79 eV, and the next band begins 5.10 eV above that.", "The remaining notes are on the crystal's structure and ground state.", "Without a U, the gap in r²SCAN of a compound with moments on an open d shell can be several times too narrow.", "The ground state leaves out spin–orbit coupling, which is strong on Ru, and can change or remove the moments, and with them the order and any gap."]}, "run_times": {"this_property": ["Our DFT code, r²SCAN single point with density of states, 2 runs (30 atoms, 108 k-points, 484-point k-mesh for the density of states, spin-polarised): 2.3 to 2.8 min each on 16 vCPUs (AMD EPYC).", "Of these, the runs added for the analysis of the shells (methods run: r²SCAN) used 37 vCPU-minutes.", "Of these, the runs added for the analysis of the band edges (methods run: r²SCAN) used 44 vCPU-minutes.", "A calculation may also rest on runs that weren't added for it."]}}